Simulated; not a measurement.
{"formula": "RbNaCd3S4", "space_group": "Cm", "property": "orbital make-up of the electronic states", "method": {"name": "r²SCAN+rVV10, with Löwdin's projections of the states", "program": "our DFT code", "known_error": "In our tests on 61 crystals, our DFT code and VASP agreed within 0.05 eV on a centre and 1 point on a share nine times in ten, but another choice of orbitals often changes a share by 10 to 60% of itself, and typically moves a centre by 0.1 eV, or by 0.3 for an early metal's d and 0.7 for a metal's p."}, "notes": ["Our DFT code projects the states on free atoms' orbitals, made orthogonal by Löwdin's method, and our own script averages over energy, so counts and shares are approximate.", "A shell's centre is the mean energy of the middle 80% of its filled states, over all its element's atoms, and its marks are the means around their 10% and 90% points. Its count includes its share of the bonds, so a formally empty shell has one too.", "In our tests against measurement (in arXiv:1505.05245 and arXiv:2007.11150), r²SCAN put the d states of Zn and Cd 1.6 to 3.2 eV too high.", "Energies are from the valence-band top, and states are counted down to −17 eV. A shell may have gaps between its marks, so its centre is a mean and needn't be a level. Weight in a distant band can pull a mark far out, and the centre too.", "The shares of the highest filled and the lowest empty state are means over any states that are degenerate with them. Those within 0.3 eV can differ, since a flatter band nearby can outweigh that state.", "These states are calculated without spin–orbit coupling, which would split Rb 4p.", "The remaining notes are on the crystal's structure and ground state.", "The gap in r²SCAN+rVV10 is typically 20 to 30% too narrow, by our tests."], "caution": "Some of these results are doubtful; see the notes after them.", "structure": {"cell": {"a": 15.015, "b": 4.164, "c": 10.687, "beta": 134.85}, "sites": [["Rb", "2a", 0, 0, 0], ["Na", "2a", 0.1677, 0, 0.8038], ["Cd", "2a", 0.3771, 0, 0.5653], ["Cd", "2a", 0.6371, 0, 0.4484], ["Cd", "2a", 0.8162, 0, 0.1709], ["S", "2a", 0.239, 0, 0.6342], ["S", "2a", 0.4123, 0, 0.1661], ["S", "2a", 0.5914, 0, 0.8627], ["S", "2a", 0.7804, 0, 0.3698]], "relaxed_in": "r²SCAN+rVV10", "starting_structure": "a calculated one, made by putting other elements into a structure from the Materials Project or the Crystallography Open Database and relaxing it with the learned potential PET-OMat"}, "values": {"filled_shells": {"Rb 4p": {"electrons_per_atom": 6.0, "centre_eV": -10.32, "lower_mark_eV": -10.4, "upper_mark_eV": -10.2}, "Cd 4d": {"electrons_per_atom": 10.0, "centre_eV": -7.76, "lower_mark_eV": -8.1, "upper_mark_eV": -7.3}, "S 3p": {"electrons_per_atom": 5.3, "centre_eV": -1.76, "lower_mark_eV": -4.3, "upper_mark_eV": -0.5}}, "shares_within_0.3_eV_of_the_valence_band_top_percent": {"S 3p": 95, "Cd 4d": 3, "the rest": 2}, "shares_within_0.3_eV_of_the_conduction_band_bottom_percent": {"S 3p": 14, "the rest": 85}, "shares_of_the_highest_filled_state_percent": {"S 3p": 96, "Cd 4d": 3, "the rest": 1}, "shares_of_the_lowest_empty_state_percent": {"S 3p": 9, "the rest": 91}}, "ground_state": {"method": "r²SCAN+rVV10", "program": "our DFT code", "energy_above_hull_meV_per_atom": 32, "magnetic_order": "none"}, "notes_on_the_results": {"notes": ["The highest energy at which Rb 4p holds most of the states is −10.16 eV, and the next band begins 2.00 eV above that.", "The rest of the states lies in shells that aren't named, such as most elements' outer s, or in no orbital, as between the atoms. At the conduction-band bottom it is so large that the named shells are a poor description. Most metals' empty p shells aren't projected on, so their neighbours' counts and shares take in part of that weight."]}, "run_times": {"this_property": ["Our DFT code, r²SCAN+rVV10 single point with density of states (9 atoms, 7×7×7 k-mesh, 14×14×14 k-mesh for the density of states): 3.3 min on 16 vCPUs (Intel Xeon)."]}}